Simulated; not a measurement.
{"formula": "Bi2Ge3O9", "space_group": "P6_3/m", "property": "point defect", "of": {"defect": "interstitial H"}, "method": {"name": "r²SCAN supercell at one k-point, searched from several starting structures in PBEsol, corrected for its size, and set against HSE06's band edges", "program": "VASP 6.6.1, with our DFT code for the band edges and the permittivity, and pydefect 0.10.1 for the correction", "known_error": "Hydrogen's levels were 0.07 eV from measured ones on average in eight semiconductors, though in wide gaps it came out deep where a shallow state is also seen; formation energies were 0.5 eV off for Schottky and Frenkel pairs, nearly all in halides, and a like calculation of neutral oxygen vacancies was 0.8 eV off."}, "notes": ["Charges from +1 to −1 were calculated, in a supercell of 84 atoms whose images lie 9.9 Å apart. There, at one mean-value k-point, away from Γ, VASP relaxed eleven defect structures with PBEsol, and then, with r²SCAN, the best at each charge that the defect held. A relaxation stops, often at its first step in the second functional, once it is predicted to gain under 4 meV more in the first or 8 meV in the second, and that gain is counted. One that runs out of steps may have up to 50 meV left. The size correction (after Kumagai and Oba) uses a static permittivity of 8.5 to 11.9 by axis.", "Only its likeliest places were calculated, so a lower one may have been missed. Only the nearest neighbours are listed, so longer bonds may be left out. In such a compound of Bi, HSE06's gap may be too wide as well as too narrow, and the levels' depths err with it. The edges' error also passes into the formation energies of charged states, and of those with a shallow or localised carrier.", "The remaining notes are on the crystal's structure and ground state.", "With spin–orbit coupling a gap in r²SCAN is usually too narrow, so it needn't be nearer the real one than the gap without."], "values": {"host_band_gap_eV": 4.53, "stable_charges": [1, -1], "transition_levels": [{"charges": "+1/-1", "above_valence_band_eV": 3.29, "below_conduction_band_eV": 1.24}], "formation_energy_with_fermi_level_at_valence_band_top_eV": {"+1": -1.67, "-1": 4.92}, "formation_energy_with_fermi_level_in_mid_gap_eV": 0.6, "growth_for_these_energies": {"favours_the_defect": "most", "chemical_potentials_from_elements_at_0_K_eV": {"H": -0.71}, "in_equilibrium_with": ["H₂ gas at 1000 K and 1 bar"]}}, "structure": {"cell": {"a": 7.001, "c": 9.904}, "sites": [["Bi", "4f", "1/3", "2/3", 0.0265], ["Ge", "6h", 0.2915, 0.0745, 0.25], ["O", "6h", 0.0662, 0.7999, 0.25], ["O", "12i", 0.0787, 0.6507, 0.603]], "relaxed_in": "r²SCAN", "starting_structure": "a measured one from the Crystallography Open Database"}, "ground_state": {"method": "r²SCAN", "program": "our DFT code", "energy_above_hull_meV_per_atom": 21, "magnetic_order": "none"}, "notes_on_the_results": {"notes": ["Aligned by the mean electrostatic potential, HSE06's valence-band top lies 0.55 eV below r²SCAN's, and its conduction-band bottom 0.29 eV above r²SCAN's, whose gap is 3.69 eV with the supercell's settings. These values leave out spin–orbit coupling, which narrows the ground state's gap by 0.15 eV. Unless it is said below, a deep level stays put while those edges move, so its depth changes by that edge's shift.", "The level (+1/−1) takes more than one electron at once (negative U), and there the charge 0 lies 0.34 eV higher with its electron self-trapped (and its self-interaction taken out).", "At a charge of +1, it has 1 O at 0.99 Å. At a charge of −1, it has 1 Ge at 1.60 Å.", "The following capture's numbers are only for information, and aren't settled, since one of its two states is never stable. At a charge of 0 the defect can capture a hole from the valence-band top, which frees 3.64 eV. The atoms then move, by 8.6 amu^½ Å in mass-weighted distance, and give 2.22 eV to phonons, so the emission peaks at 1.42 eV. Of that relaxation, 0.33 eV is the correction for the cell's size, mostly for the ions' polarisation beyond it. The motion and its forces are only those within the cell. By the forces that set off that motion, the phonons' mean energy is 50 meV, and so the Huang–Rhys factor is 44. That makes the band 0.79 eV wide at half its height in the cold, and 0.91 eV at 300 K. The two states' parabolas cross 0.23 eV up, which is the classical barrier to capture without light. Any error in HSE06's gap passes into these energies. This capture is at the level (+1/0), 3.64 eV above the valence-band top and 0.89 eV below the conduction-band bottom. That isn't among the levels above, since the state at a charge of 0 misses being stable by 0.34 eV where it comes nearest. In that state the electron traps itself. 37% of its orbital is on one Ge, with 49% in all on four O nearby. The Ge's 4 bonds to O, of 1.75 to 1.80 Å, lengthen by between 0.04 and 0.37 Å. At one O, the angle between its two bonds closes from 126° to 112°. A bond forms between one Ge and one O, which close from 2.87 to 2.14 Å.", "With the Fermi level at the valence-band top, the formation energy is 1.97 eV at a charge of 0. By these runs that charge is never stable.", "H₂ is taken as no richer than at 1000 K and 1 bar, and all else is at 0 K. Steam and hydrogen's other gaseous compounds are counted only as solids at 0 K, so in a crystal that hydrogen reduces easily the true formation energy is higher. With the Fermi level less than 1.67 eV above the valence-band top its energy is below zero, so it would form until it had pushed the Fermi level back.", "The remaining notes are on the crystal's structure and ground state.", "Without spin–orbit coupling, a wide gap in r²SCAN of an oxide of Bi is typically within about 10% of the measured edge of absorption."]}, "run_times": {"this_property": ["Our DFT code, r²SCAN single point, 2 runs (28 atoms): 14 s (48 k-points) and 19 s (108 k-points) on 4 vCPUs.", "Our DFT code, HSE06 single point (28 atoms, 18 k-points): 51 s on 16 vCPUs (AMD EPYC).", "Our DFT code, r²SCAN single point with band energies (28 atoms, 48 k-points, bands at 4 k-points): 9 s on 4 vCPUs (Intel Xeon 6975P-C).", "Our DFT code, r²SCAN DFPT Γ-point phonons, permittivity and Born charges with their ground state (28 atoms, 48 k-points, 48-point k-mesh for the density and further k-points of its own for the field's response): 2.8 min on 4 vCPUs (AMD EPYC 9R05).", "pydefect, finite-size charge corrections, 15 runs: 2 to 7 s each on 4 vCPUs (AMD EPYC), summing to 49 s.", "Its runs, timed or not, include those on the perfect crystal, and any on an element, but not those behind its hull of competing phases."]}}